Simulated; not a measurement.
{"formula": "YB12H12", "space_group": "C2/c", "property": "band gap and magnetic moments under pressure", "method": {"name": "r²SCAN, from cells of slightly less and more volume with the shape and atoms relaxed, at 0 K", "program": "dft", "known_error": "In our tests of r²SCAN on nine mostly stiff crystals without moments, the gap's dE/d ln V was on average 1.0 eV from the measured one and its dE/dP 7 meV per GPa, though a soft crystal's error per GPa can be many times that, and those tests say nothing of a magnet's slopes."}, "notes": ["The remaining notes are on the crystal's structure and ground state.", "r²SCAN can choose the wrong magnetic order, or give one to a crystal that really has none."], "caution": "Some of these results are doubtful; see the notes after them.", "values": {"gap_slope_with_pressure_meV_per_GPa": null, "gap_slope_with_log_volume_eV": 1.75, "least_direct_gap_slope_with_log_volume_eV": 1.75, "log_moment_slope_with_log_volume": null, "hydrostatic_bulk_modulus_GPa": null}, "structure": {"cell": {"a": 6.683, "b": 12.378, "c": 12.407, "beta": 91.78}, "sites": [["Y", "4e", 0, 0.1907, 0.25], ["B", "8f", 0.0429, 0.1408, 0.8867], ["B", "8f", 0.0874, 0.0258, 0.8051], ["B", "8f", 0.0889, 0.2567, 0.805], ["B", "8f", 0.1582, 0.2119, 0.6755], ["B", "8f", 0.1615, 0.0689, 0.6742], ["B", "8f", 0.2384, 0.1407, 0.7932], ["H", "8f", 0.0761, 0.1413, -0.0187], ["H", "8f", 0.0913, 0.3576, 0.1718], ["H", "8f", 0.1545, 0.0545, 0.3486], ["H", "8f", 0.1605, 0.3378, 0.8435], ["H", "8f", 0.2239, 0.4804, 0.3779], ["H", "8f", 0.2254, 0.2392, 0.3808]], "relaxed_in": "r²SCAN", "starting_structure": "a guess, made by putting other elements into another crystal's structure, and relaxing or resizing it with learned potentials"}, "ground_state": {"method": "r²SCAN", "program": "dft", "energy_above_hull_meV_per_atom": 0, "band_gap_eV": 1.06, "magnetic_order": "antiferromagnetic"}, "notes_on_the_results": {"notes": ["With 2% less and more volume (steps of 0.02 in ln V), and the shape and atoms relaxed, in the same magnetic order, the pressure changes by +0.15 and −0.09 GPa, which is a bulk modulus of 6.1 GPa. Each 1% of volume changes a by 0.05%, b by 0.05% and c by 0.89%, and the angles too. Since layers, chains and molecules are too easily squeezed without dispersion forces, that modulus can't be trusted, and nor can a slope per GPa, so neither counts as a result.", "The r²SCAN gap changes by −38 meV when squeezed and by +32 meV when stretched, so dE/d ln V is 1.75 eV and dE/dP is −285.5 meV per GPa.", "The least direct gap changes by −38 meV when squeezed and by +32 meV when stretched, so its dE/d ln V is 1.75 eV and its dE/dP is −285.8 meV per GPa.", "The moments are too weak for a slope, at 0.041 μB per atom. From the squeezed cell to the stretched one, the integral of the spin density's size is 0.041, 0.041 and 0.041 μB per atom.", "In this method a strain lowers the structure's energy, so it is mechanically unstable, and these results are for it with its symmetry kept.", "The remaining notes are on the crystal's structure and ground state.", "Where a spin is spread over several atoms, as here, the gap in r²SCAN was typically about half of HSE06's in our tests."]}, "run_times": {"this_property": ["r²SCAN relaxation in a fixed cell, 9 runs (50 atoms, 75 k-points, spin-polarised): from 20 s (1 step) to 6.8 min (7 steps) on 16 vCPUs, summing to 16 min.", "r²SCAN single point with band energies, 3 runs (50 atoms, 75 k-points, bands at 47 k-points, spin-polarised): 32 to 76 s each on 16 vCPUs, summing to 2.8 min.", "Together these used 5.0 vCPU-hours."]}}